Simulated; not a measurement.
{"formula": "Y6NiGe2", "space_group": "P-62m", "property": "plasma frequency and Fermi velocity", "method": {"name": "r²SCAN", "program": "The DFT code and BoltzTraP2 26.3.1", "known_error": "In our tests on 28 metals, its plasma frequencies missed the measured ones by 13% in the median and were mostly too high, most of all in the magnets Fe and FeSn, at 1.7 and 2.6 times the measured."}, "notes": ["BoltzTraP2 interpolated the bands from 228 irreducible k-points. The sums over the Fermi surface are at 300 K, without spin–orbit coupling. The plasma frequency is Drude's, unscreened. All electrons are taken to have one mean free path λ, which isn't calculated. Correlations that make electrons heavier are left out.", "These are the figures of the magnetic order that is given, and can change much with that order.", "The remaining notes are on the crystal's structure and ground state.", "r²SCAN can give a metal moments that are too large, or that the real one lacks, and can choose the wrong order."], "values": {"plasma_frequency_eV": 1.74, "rms_fermi_velocity_1e5_m_per_s": 1.82, "resistivity_times_mean_free_path_1e-16_ohm_m2": 35.3, "lowest_plasma_frequency_eV": 1.23, "highest_plasma_frequency_eV": 2.46, "resistivity_times_mean_free_path_along_best_axis_1e-16_ohm_m2": 19.7, "resistivity_times_mean_free_path_along_worst_axis_1e-16_ohm_m2": 58.4, "spin_polarisation_of_current_percent": 36}, "structure": {"cell": {"a": 7.959, "c": 4.139}, "sites": [["Y", "3f", 0.4074, 0, 0], ["Y", "3g", 0.7492, 0, 0.5], ["Ni", "1a", 0, 0, 0], ["Ge", "2d", "1/3", "2/3", 0.5]], "relaxed_in": "r²SCAN", "starting_structure": "a calculated one from the Open Quantum Materials Database"}, "ground_state": {"method": "r²SCAN", "program": "dft", "energy_above_hull_meV_per_atom": 69, "magnetic_order": "ferromagnetic"}, "notes_on_the_results": {"notes": ["The plasma frequency is 1.23 eV in the ab plane and 2.46 along c, with a root mean square of 1.74.", "The resistivity times λ is 58.4 × 10⁻¹⁶ Ω m² in the ab plane and 19.7 along c, with a harmonic mean of 35.3.", "The mean plasma frequency is 1.43 eV for the majority spin and 0.99 eV for the minority spin, which add in squares. In these sums the two spins have 0.82 and 0.06 states per eV and atom, with root-mean-square velocities of 1.55 and 3.98 × 10⁵ m/s. With one relaxation time, the current's spin polarisation is 36%, in favour of the majority spin."]}, "run_times": {"this_property": ["r²SCAN single point with band energies, 5 runs (9 atoms, 588 k-points, spin-polarised): from 20 s (bands at 228 k-points) to 58 s (bands at 320 k-points) on 16 vCPUs, summing to 3.4 min.", "BoltzTraP2, band interpolation and Boltzmann transport, 3 runs (9 atoms, 12 bands): from 2 s (42 irreducible k-points) to 3 s (228 irreducible k-points) on 4 vCPUs (AMD EPYC), summing to 8 s.", "Together these used 54 vCPU-minutes."]}}